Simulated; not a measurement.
{"formula": "Zr4Ni3Rh", "space_group": "Pmm2", "property": "relaxed structure and formation energy", "method": {"name": "r²SCAN", "program": "dft", "known_error": "On alloys and other crystals with few anions or none in our tests, it missed measured formation enthalpies by 0.05 eV per atom and volumes by 1.5% on average. Its competing phases and elements may have used any of our builds. Put on one zero, their energies agreed within 0.13 meV per atom in nine of ten, but about one magnetic run in fifty ended in another state."}, "notes": ["A learned potential took the relaxation's first steps, and DFT finished it. No distortion of lower symmetry was looked for, except any that an order of spins or orbitals brings, so the crystal may be unstable against one.", "The hull is built from a list of measured and predicted phases of these elements, in the same method. Most of those were relaxed by a learned potential and then loosely by DFT, which in a few left the potential's cell as it was.", "In our tests the cohesive energies of 22 transition metals missed by 0.4 eV per atom on average, and a compound carries its elements' errors in proportion.", "The states at the Fermi level are averaged over about 0.1 eV.", "A label such as Zr1 counts that element's sites, in the structure's order.", "The formation energy is relative to ω-Zr (lower in r²SCAN than its usual form), ferromagnetic fcc Ni and fcc Rh.", "Our list of phases has no other structure of this formula, so none was compared."], "values": {"formation_energy_eV_per_atom": -0.549, "energy_above_hull_meV_per_atom": 11, "cohesive_energy_eV_per_atom": 5.82, "band_gap_eV": 0.0, "states_at_fermi_level_per_eV_per_atom": 0.68, "unenhanced_sommerfeld_coefficient_mJ_per_K2_per_mol_of_atoms": 1.6, "density_g_per_cm3": 7.87, "volume_Å3_per_atom": 16.99, "magnetic_order": "none", "dimensions_of_bonding": 3, "is_polar": true, "nearest_neighbours_Å": {"Ni–Ni": 2.62, "Zr–Ni": 2.68, "Zr–Rh": 2.69}, "neighbours": {"Zr1": "4 Rh at 2.69 Å, 3 Ni (1 at 2.79 and 2 at 2.88 Å) and 8 Zr (2 at 3.31, 4 at 3.46 and 2 at 3.52 Å)", "Zr2": "5 Ni (4 at 2.68 and 1 at 2.75 Å), 2 Rh at 2.85 Å and 8 Zr (2 at 3.31, 4 at 3.42 and 2 at 3.52 Å)", "Zr3": "7 Ni (4 at 2.69, 1 at 2.70 and 2 at 2.75 Å) and 8 Zr (2 at 3.31, 4 at 3.42 and 2 at 3.43 Å)", "Zr4": "6 Ni (4 at 2.69 and 2 at 2.74 Å), 1 Rh at 2.78 Å and 8 Zr (2 at 3.31, 2 at 3.43 and 4 at 3.46 Å)", "Ni1 and Ni2": "2 Ni at 2.62 Å and 7 Zr at 2.69 to 2.79 Å", "Ni3": "7 Zr (4 at 2.68, 1 at 2.70 and 2 at 2.88 Å) and 2 Rh at 2.74 Å", "Rh": "7 Zr (4 at 2.69, 1 at 2.78 and 2 at 2.85 Å) and 2 Ni at 2.74 Å"}, "shortest_distances_of_other_pairs_Å": {"Rh–Rh": 3.31}, "lowest_mixture_of_other_formulas": [{"formula": "ZrNi", "space_group": "Cmcm", "share_of_atoms": 0.75, "formation_energy_eV_per_atom": -0.456, "structure_is_from": "the Materials Project"}, {"formula": "ZrRh", "space_group": "Pnma", "share_of_atoms": 0.25, "formation_energy_eV_per_atom": -0.871, "structure_is_from": "the Materials Project"}], "energy_above_that_mixture_meV_per_atom": 11}, "structure": {"cell": {"a": 3.305, "b": 4.094, "c": 10.041}, "sites": [["Zr", "1a", 0, 0, 0], ["Zr", "1b", 0, 0.5, 0.285], ["Zr", "1c", 0.5, 0, 0.503], ["Zr", "1d", 0.5, 0.5, 0.7767], ["Ni", "1a", 0, 0, 0.7217], ["Ni", "1b", 0, 0.5, 0.5585], ["Ni", "1c", 0.5, 0, 0.2344], ["Rh", "1d", 0.5, 0.5, 0.0536]], "relaxed_in": "r²SCAN", "before_relaxation": {"source": "a calculated one from the Alexandria database", "space_group": "Pmm2", "cell": {"a": 3.358, "b": 4.119, "c": 10.053}, "sites": [["Zr", "1a", 0, 0, 0], ["Zr", "1b", 0, 0.5, 0.2869], ["Zr", "1c", 0.5, 0, 0.5033], ["Zr", "1d", 0.5, 0.5, 0.7786], ["Ni", "1a", 0, 0, 0.7229], ["Ni", "1b", 0, 0.5, 0.5596], ["Ni", "1c", 0.5, 0, 0.2348], ["Rh", "1d", 0.5, 0.5, 0.0552]]}}, "notes_on_the_results": {"notes": ["The relaxed crystal is itself among the listed phases, one from Alexandria.", "No lower state came from starting with parallel or opposed spins."]}, "run_times": {"relaxation_and_ground_state": ["The learned potential PET-OMat, first guess at the structure, which DFT may not use (8 atoms): 9 s on 4 vCPUs (AMD EPYC).", "r²SCAN single point, 13 runs (8 atoms): from 15 s (72 k-points, spin-polarised) to 38 s (640 k-points) on 4 vCPUs (AMD EPYC), summing to 5.7 min.", "r²SCAN relaxation, 2 runs (8 atoms): 16 s (270 k-points, 6 steps) and 21 s (640 k-points, 4 steps) on 16 vCPUs (AMD EPYC).", "r²SCAN single point with band energies (8 atoms, 324 k-points, bands at 294 k-points): 15 s on 16 vCPUs (AMD EPYC).", "Together these used 37 vCPU-minutes."]}}